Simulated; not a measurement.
{"formula": "Nb2Rh3Pt3", "space_group": "Pmmm", "property": "plasma frequency and Fermi velocity", "method": {"name": "r²SCAN", "program": "The DFT code and BoltzTraP2 26.3.1", "known_error": "In our tests on 28 metals, its plasma frequencies missed the measured ones by 13% in the median and were mostly too high, most of all in the magnets Fe and FeSn, at 1.7 and 2.6 times the measured."}, "notes": ["BoltzTraP2 interpolated the bands from 5049 irreducible k-points. The sums over the Fermi surface are at 300 K, without spin–orbit coupling. The plasma frequency is Drude's, unscreened. All electrons are taken to have one mean free path λ, which isn't calculated. Correlations that make electrons heavier are left out."], "structure": {"cell": {"a": 3.919, "b": 3.966, "c": 7.73}, "sites": [["Nb", "2q", 0, 0, 0.2442], ["Rh", "1b", 0.5, 0, 0], ["Rh", "1d", 0.5, 0, 0.5], ["Rh", "1e", 0, 0.5, 0], ["Pt", "1g", 0, 0.5, 0.5], ["Pt", "2t", 0.5, 0.5, 0.2482]], "relaxed_in": "r²SCAN", "starting_structure": "a calculated one from the Alexandria database"}, "values": {"plasma_frequency_eV": 3.7, "rms_fermi_velocity_1e5_m_per_s": 3.88, "resistivity_times_mean_free_path_1e-16_ohm_m2": 16.7, "lowest_plasma_frequency_eV": 3.42, "highest_plasma_frequency_eV": 3.89, "resistivity_times_mean_free_path_along_best_axis_1e-16_ohm_m2": 15.4, "resistivity_times_mean_free_path_along_worst_axis_1e-16_ohm_m2": 19.1}, "ground_state": {"method": "r²SCAN", "program": "dft", "energy_above_hull_meV_per_atom": 6, "magnetic_order": "none"}, "notes_on_the_results": {"notes": ["The plasma frequency is 3.89 eV along b, 3.78 along a and 3.42 along c, with a root mean square of 3.70. On their own k-mesh, these sums have 0.52 states per eV and atom at the Fermi level.", "The resistivity times λ is 15.4 × 10⁻¹⁶ Ω m² along b, 16.1 along a and 19.1 along c, with a harmonic mean of 16.7."]}, "run_times": {"this_property": ["r²SCAN single point with band energies (8 atoms, 392 k-points, bands at 117 k-points): 22 s on 4 vCPUs (AMD EPYC).", "r²SCAN single point with band energies, 13 runs (8 atoms, 392 k-points): from 11 s (bands at 300 k-points) to 21 s (bands at 1,010 k-points) on 16 vCPUs (AMD EPYC), summing to 3.5 min.", "BoltzTraP2, band interpolation and Boltzmann transport, 4 runs (8 atoms): from 5 s (9 bands, 117 irreducible k-points) to 33 s (9 bands, 1,872 irreducible k-points) on 4 vCPUs (AMD EPYC), summing to 55 s.", "BoltzTraP2, band interpolation and Boltzmann transport (8 atoms, 9 bands, 5,049 irreducible k-points): 1.9 min on 32 vCPUs (AMD EPYC).", "Together these used 2.0 vCPU-hours."]}}